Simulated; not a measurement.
{"formula": "CuPu3S6", "space_group": "Cmc2_1", "property": "Bader charges", "method": {"name": "r²SCAN, with Bader's analysis of the density", "program": "our DFT code", "known_error": "In our tests on over 100 crystals, our DFT code's and VASP's mean charges of an element differed by 0.01 e in the median, and by about 0.3 e at most, in perchlorates, where our DFT code's match a calculation with all the electrons."}, "notes": ["Sites are numbered by element in the order of the structure's list, and are given only where an element's atoms differ by 0.05 e or more.", "A Bader charge is not an oxidation state: in a salt it's usually smaller, and in an alloy it also counts how the atoms share the space.", "Our own script averages the atoms' charges, and gives any maximum of the density on a bond between two like atoms of a non-metal or metalloid to those atoms.", "Electrons between the atoms, as in an electride, count as an atom's unless the density has a maximum there.", "The values leave out spin–orbit coupling.", "The remaining notes are on the crystal's structure and ground state.", "A partly filled 5f shell has several states in r²SCAN, and a calculation can end in one that is up to 0.1 eV per atom above the lowest, with another gap and another ranking of the magnetic orders.", "r²SCAN puts the filled 5f levels of plutonium too high and the empty ones too low, which can close a gap, and then makes its magnetic order unreliable.", "r²SCAN can give a metal moments that are too large, or that the real one lacks, and can choose the wrong order."], "caution": "The crystal's structure or ground state is in some doubt; see the notes after the results.", "values": {"mean_charges_e": {"Cu": 0.58, "Pu": 1.93, "S": -1.06}, "charges_of_unlike_sites_e": {"S1": -1.09, "S2": -1.04, "S3": -1.09, "S4": -1.04}, "mean_basin_volumes_Å3": {"Cu": 14.0, "Pu": 19.2, "S": 25.6}}, "structure": {"cell": {"a": 10.667, "b": 13.22, "c": 6.38}, "sites": [["Cu", "4a", 0, 0.1942, 0], ["Pu", "4a", 0, 0.3878, 0.3634], ["Pu", "8b", 0.1776, 0.1051, 0.4371], ["S", "4a", 0, 0.034, 0.1401], ["S", "4a", 0, 0.221, 0.642], ["S", "8b", 0.1615, 0.4762, 0.6513], ["S", "8b", 0.1691, 0.2685, 0.1645]], "relaxed_in": "r²SCAN", "starting_structure": "a calculated one from the Alexandria database"}, "ground_state": {"method": "r²SCAN", "program": "our DFT code", "energy_above_hull_meV_per_atom": 7, "magnetic_order": "ferromagnetic", "kind_of_order_is_decided_in_this_method": false}, "notes_on_the_results": {"notes": ["The remaining notes are on the crystal's structure and ground state.", "The search of magnetic orders also led to another form, with space group Cmc2_1 and 22.50 Å³ per atom, which is 5 meV per atom lower.", "The ground state's moments on plutonium are the spins alone, without the orbital moments that spin–orbit coupling brings. The real moments on plutonium, and their order, may be quite different, or they may vanish.", "The magnetic order is undecided, since the lowest states are too close to rank with confidence.", "The gap depends on the order: in r²SCAN and on the same k-points, another state, with opposed spins and no net moment, has a gap of 0.22 eV.", "Spin–orbit coupling takes the ground state's density of states at the Fermi level from 0.84 to 1.00 per eV per atom. So large a change may come from a sharp peak, and is then unreliable."]}, "run_times": {"this_property": ["Our DFT code, r²SCAN single point with Bader charges (20 atoms, 192 k-points, spin-polarised): 33 min on 16 vCPUs (Intel Xeon)."]}}